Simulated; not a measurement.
{"formula": "VNi3", "space_group": "I4/mmm", "property": "relaxed structure and ground state", "method": {"name": "PBE", "program": "dft", "in_general": "The crystal is relaxed with density functional theory in a plane-wave PAW code, using PBE, a GGA functional, with spin. DFT starts from a learned potential's guess (PET-MAD or PET-OMat) where that lies near the starting structure, and from the starting structure too where the guess goes far. A few collinear magnetic orders are tried wherever a moment survives, and the relaxation keeps the starting symmetry unless such an order lowers it. All this is at 0 K, for perfectly ordered crystals, without zero-point energy, spin–orbit coupling, a Hubbard U or long-range dispersion forces."}, "structure": {"cell": {"a": 3.53, "c": 7.211}, "sites": [["V", "2a", 0, 0, 0], ["Ni", "2b", 0, 0, 0.5], ["Ni", "4d", 0, 0.5, 0.25]], "relaxed_in": "PBE", "starting_structure": "a measured one from the Crystallography Open Database", "before_relaxation": {"space_group": "I4/mmm", "cell": {"a": 3.54, "c": 7.22}, "sites": [["V", "2a", 0, 0, 0], ["Ni", "2b", 0, 0, 0.5], ["Ni", "4d", 0, 0.5, 0.25]]}}, "values": {"volume_Å3_per_atom": 11.23, "density_g_per_cm3": 8.39, "formation_energy_eV_per_atom": -0.249, "band_gap_eV": 0.0, "magnetic_order": "none"}, "measured": ["Measured at an unlisted temperature: a = 3.540 Å and c = 7.220 Å (High Temp. Alloys: Theory Des., Conf. Proc., page 115, 1984; COD 1537762). The relaxed volume is 0.7% smaller."], "notes_on_the_results": {"notes": ["Relaxed VNi₃: space group I4/mmm, 4 atoms in the primitive cell, 11.23 Å³ per atom, 8.39 g/cm³", "Neighbours: V has 12 Ni (4 at 2.50 and 8 at 2.52 Å) [cuboctahedron]. Ni1 has 4 V at 2.50 Å and 8 Ni at 2.52 Å [cuboctahedron]. Ni2 has 8 Ni (4 at 2.50 and 4 at 2.52 Å) and 4 V at 2.52 Å [cuboctahedron]. The shortest V–V distance is 3.53 Å.", "Formation energy: −0.249 eV per atom, from bcc V (space group Im-3m) and ferromagnetic fcc Ni (space group Fm-3m).", "Magnetism: no moments. No lower state came from starting with parallel or opposed spins.", "Band gap (PBE): none, so it is a metal. The density of states at the Fermi level, averaged over about 0.1 eV, is 0.63 per eV per atom."]}, "run_times": {"this_calculation": ["PBE single point, 10 runs: from 3 s (4 atoms, 864 k-points, light settings) to 12 s (8 atoms, 500 k-points, spin-polarised, light settings) on 4 vCPUs (AMD EPYC), summing to 54 s.", "PBE relaxation, 2 runs (4 atoms): 7 s (864 k-points, 6 steps) and 16 s (4,800 k-points, 4 steps) on 4 vCPUs (AMD EPYC).", "PBE single point with band energies (4 atoms, 972 k-points, bands at 392 k-points): 6 s on 4 vCPUs (AMD EPYC).", "Together these used 5.5 vCPU-minutes."]}}